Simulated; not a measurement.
{"formula": "RbCrSbCl6", "space_group": "C2", "property": "band gap", "method": {"name": "HSE06, without phonons or spin–orbit coupling, but for the values that name the coupling", "program": "dft", "known_error": "In our tests on 44 magnetic insulators of 3d metals, HSE06 missed the measured gap, mostly an edge of absorption, by 0.7 eV on average, and was usually too wide."}, "notes": ["Whether the gap is direct is judged in the zone of the magnetic cell, which is twice as large as the crystal's primitive cell and folds its bands.", "Excitations within a partly filled d shell can absorb light far below this gap.", "That is with the moments along c, and is only an estimate, since a magnet's band edges may be other states in the two methods.", "The remaining notes are on the crystal's structure and ground state.", "r²SCAN+U+rVV10 can choose the wrong magnetic order, or give one to a crystal that really has none."], "values": {"band_gap_eV": 3.38, "gap_type": "indirect, but nearly direct", "least_direct_gap_eV": 3.4, "band_gap_with_spin_orbit_eV": 3.37, "sizes_of_the_largest_moments_within_atomic_spheres_μB": {"Cr": 3.45}}, "structure": {"cell": {"a": 6.812, "b": 11.769, "c": 6.91, "beta": 91.81}, "sites": [["Rb", "2a", 0, 0, 0], ["Cr", "2b", 0, 0.6733, 0.5], ["Sb", "2b", 0, 0.3402, 0.5], ["Cl", "4c", 0.1167, 0.5307, 0.7215], ["Cl", "4c", 0.1683, 0.2006, 0.7281], ["Cl", "4c", 0.1677, 0.8179, 0.6953]], "relaxed_in": "r²SCAN+U+rVV10 (U = 1 eV on Cr)", "starting_structure": "a calculated one from the Alexandria database"}, "ground_state": {"method": "r²SCAN+U+rVV10", "program": "dft", "energy_above_hull_meV_per_atom": 91, "band_gap_eV": 1.79, "band_gap_with_spin_orbit_eV": 1.78, "magnetic_order": "antiferromagnetic"}, "notes_on_the_results": {"notes": ["The gap with spin–orbit coupling is HSE06's, less the 0.01 eV that the coupling takes from the gap in r²SCAN+U+rVV10 on this structure."]}, "run_times": {"this_property": ["HSE06 single point with band energies (18 atoms, 18 k-points, bands at 6 k-points, spin-polarised): 74 s on 32 vCPUs (Intel Xeon)."]}}